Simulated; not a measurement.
{"formula": "Ba2N2Te", "space_group": "C2/m", "property": "Bader charges", "method": {"name": "r²SCAN+rVV10, with Bader's analysis of the density", "program": "our DFT code", "known_error": "In our tests on over 100 crystals, our DFT code's and VASP's mean charges of an element differed by 0.01 e in the median, and by about 0.3 e at most, in perchlorates, where our DFT code's match a calculation with all the electrons."}, "notes": ["A Bader charge is not an oxidation state: in a salt it's usually smaller, and in an alloy it also counts how the atoms share the space.", "Our own script averages the atoms' charges, and gives any maximum of the density on a bond between two like atoms of a non-metal or metalloid to those atoms.", "The values leave out spin–orbit coupling.", "The remaining notes are on the crystal's structure and ground state.", "r²SCAN+rVV10 can choose the wrong magnetic order, or give one to a crystal that really has none."], "caution": "The crystal's structure or ground state is in some doubt; see the notes after the results.", "structure": {"cell": {"a": 8.045, "b": 4.528, "c": 8.226, "beta": 112.98}, "sites": [["Ba", "4i", 0.2207, 0, 0.7149], ["N", "4i", 0.4464, 0, 0.537], ["Te", "2a", 0, 0, 0]], "relaxed_in": "r²SCAN+rVV10", "starting_structure": "a calculated one from the Alexandria database"}, "values": {"mean_charges_e": {"Ba": 1.39, "N": -0.7, "Te": -1.38}, "mean_basin_volumes_Å3": {"Ba": 27.5, "N": 16.6, "Te": 49.7}}, "ground_state": {"method": "r²SCAN+rVV10", "program": "our DFT code", "energy_above_hull_meV_per_atom": 60, "magnetic_order": "antiferromagnetic"}, "notes_on_the_results": {"notes": ["The remaining notes are on the crystal's structure and ground state.", "In r²SCAN+rVV10, a gap as narrow as this crystal's is often half the real one, or less."]}, "run_times": {"this_property": ["Our DFT code, r²SCAN+rVV10 single point with Bader charges (10 atoms, 144 k-points, spin-polarised): 25 s on 16 vCPUs (AMD EPYC)."]}}